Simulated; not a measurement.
{"formula": "MgRh6Sb4", "space_group": "P-6m2", "property": "relaxed structure and formation energy", "method": {"name": "r²SCAN", "program": "dft", "known_error": "On compounds other than oxides and halides in our tests, it missed measured formation enthalpies by 0.06 eV per atom and volumes by 1.6% on average. Its competing phases and elements may have used any of our builds. Put on one zero, their energies agreed within 0.13 meV per atom in nine of ten, but about one magnetic run in fifty ended in another state."}, "notes": ["A learned potential took the relaxation's first steps, and DFT finished it. No distortion of lower symmetry was looked for, except any that an order of spins or orbitals brings, so the crystal may be unstable against one.", "The values with spin–orbit coupling rest on a further run, with no atom moved. All the others leave it out.", "The hull is built from a list of measured and predicted phases of these elements, in the same method. Most of those were relaxed by a learned potential and then loosely by DFT, which in a few left the potential's cell as it was.", "In our tests the cohesive energies of 22 transition metals missed by 0.4 eV per atom on average, and a compound carries its elements' errors in proportion.", "The states at the Fermi level are averaged over about 0.1 eV.", "A label such as Rh1 counts that element's sites, in the structure's order.", "The formation energy is relative to hcp Mg, fcc Rh and rhombohedral Sb.", "Our list of phases has no other structure of this formula, so none was compared."], "values": {"formation_energy_eV_per_atom": -0.452, "energy_above_hull_meV_per_atom": 69, "cohesive_energy_eV_per_atom": 4.5, "band_gap_eV": 0.0, "states_at_fermi_level_per_eV_per_atom": 0.48, "unenhanced_sommerfeld_coefficient_mJ_per_K2_per_mol_of_atoms": 1.14, "density_g_per_cm3": 9.6, "volume_Å3_per_atom": 17.76, "magnetic_order": "none", "formation_energy_with_spin_orbit_eV_per_atom": -0.445, "band_gap_with_spin_orbit_eV": 0.0, "states_at_fermi_level_with_spin_orbit_per_eV_per_atom": 0.48, "dimensions_of_bonding": 3, "is_polar": false, "nearest_neighbours_Å": {"Rh–Sb": 2.55, "Mg–Sb": 3.14}, "neighbours": {"Mg": "6 Sb at 3.14 Å and 6 Rh at 3.23 Å", "Rh1": "5 Sb (4 at 2.66 and 1 at 2.68 Å) and 6 Rh (4 at 3.04 and 2 at 3.06 Å)", "Rh2": "4 Sb (2 at 2.55 and 2 at 2.64 Å), 6 Rh (4 at 3.04 and 2 at 3.18 Å) and 2 Mg at 3.23 Å", "Sb1": "9 Rh (6 at 2.64 and 3 at 2.68 Å) [tricapped trigonal prism]", "Sb2": "6 Rh (2 at 2.55 and 4 at 2.66 Å) and 2 Mg at 3.14 Å"}, "shortest_distances_of_other_pairs_Å": {"Sb–Sb": 3.37, "Mg–Mg": 3.81}, "lowest_mixture_of_other_formulas": [{"formula": "Rh3Sb2", "space_group": "Cmcm", "share_of_atoms": 0.455, "formation_energy_eV_per_atom": -0.449, "structure_is_from": "our own calculations"}, {"formula": "RhSb", "space_group": "Pnma", "share_of_atoms": 0.273, "formation_energy_eV_per_atom": -0.524, "structure_is_from": "the Materials Project"}, {"formula": "Mg2Rh3Sb", "space_group": "P-3m1", "share_of_atoms": 0.273, "formation_energy_eV_per_atom": -0.637, "structure_is_from": "OQMD"}], "energy_above_that_mixture_meV_per_atom": 69}, "structure": {"cell": {"a": 7.693, "c": 3.811}, "sites": [["Mg", "1a", 0, 0, 0], ["Rh", "3j", 0.5342, 0.4658, 0], ["Rh", "3k", 0.1957, 0.8043, 0.5], ["Sb", "1c", "1/3", "2/3", 0], ["Sb", "3k", 0.8128, 0.1872, 0.5]], "relaxed_in": "r²SCAN", "before_relaxation": {"source": "a calculated one from the Alexandria database", "space_group": "P-6m2", "cell": {"a": 7.765, "c": 3.825}, "sites": [["Mg", "1a", 0, 0, 0], ["Rh", "3j", 0.534, 0.466, 0], ["Rh", "3k", 0.1947, 0.8053, 0.5], ["Sb", "1c", "1/3", "2/3", 0], ["Sb", "3k", 0.8122, 0.1878, 0.5]]}}, "notes_on_the_results": {"notes": ["The relaxed crystal is itself among the listed phases, one built by analogy.", "No lower state came from starting with parallel spins."]}, "run_times": {"relaxation_and_ground_state": ["The learned potential PET-MAD, first guess at the structure, which DFT may not use (11 atoms): 13 s on 4 vCPUs (AMD EPYC).", "r²SCAN single point, 5 runs (11 atoms): from 11 s (225 k-points, light settings) to 21 s (637 k-points) on 4 vCPUs (AMD EPYC), summing to 85 s.", "r²SCAN relaxation (11 atoms, 250 k-points, 5 steps): 12 s on 16 vCPUs (AMD EPYC).", "r²SCAN single point with band energies (11 atoms, 250 k-points, bands at 128 k-points): 12 s on 16 vCPUs (AMD EPYC).", "r²SCAN single point with density of states (11 atoms, 128 k-points, 1,024-point k-mesh for the density of states): 28 s on 4 vCPUs (AMD EPYC).", "r²SCAN+SOC single point with density of states (11 atoms, 128 k-points, 1,024-point k-mesh for the density of states): 35 s on 16 vCPUs (AMD EPYC).", "Together these used 24 vCPU-minutes."]}}